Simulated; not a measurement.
{"material": "amorphous Sc₂O₃ on Si₃Ge", "family": "amorphous insulators on silicon, germanium and other cubic channels", "design": {"channel": "Si3Ge", "host": "Sc", "guest": null, "share": 0.4, "nitrogen": 0}, "what": "one periodic stack of amorphous Sc₂O₃ and Si₃Ge(001), with two interfaces", "formula": "Sc48Ge24O88Si64", "method": "A stack is periodic, with two abrupt interfaces on Si₃Ge(001), and has no native oxide, interlayer, hydrogen or fixed charge. The insulator has just enough extra anions to take the electrons of the faces' cut bonds. The channel is an unstrained, ordered cell of eight atoms, and not a random alloy. The insulator was melted and quenched between the faces by the learned potential PET-MAD, with every mass set to 25 u, under restraints that keep the channel whole, its back bonds free of anions, the anions apart and the film unpolarised. Then r²SCAN relaxed it for up to about eight steps at one k-point, with the channel's inner planes held, and lined up the two sides by the potentials at their atoms. The insulator's edges are medians over 6 cells of the glass alone, which PET-MAD quenched and r²SCAN relaxed. They are from PBE0 with 1/ε∞ of exact exchange, in one snapshot of PET-MAD's zero-point and 300 K vibrations. The channel's edges are HSE06's at r²SCAN's lattice, with the valence edge raised as spin–orbit coupling raises r²SCAN's. The code is our DFT code, but for the channel's lattice and spin–orbit shift and the glass's ε∞, which are VASP's.", "check_against_measurements": {"summary": "This method failed its check, against internal photoemission from one group on 12 channels and photoemission from seven groups on silicon. Between channels, a change in the insulator's conduction edge over the channel's valence edge was 0.68 eV off (root mean square), where 0.5 was allowed and predicting no change gives 0.70. A change of insulator was 0.69 eV off for electrons, against 0.64, and 0.87 for holes, against 0.92. Without silica, both were about twice as far off as predicting no change. Against internal photoemission, the conduction edges of insulators other than silica lay 0.5 eV too low on silicon, on average, and 0.5 eV too high on germanium. Barriers for holes were 0.7 eV too high on average, and Al₂O₃'s and HfO₂'s on silicon 0.9 to 2.3 eV too high. Nine of the alloy channels weren't compared, SiGe among them. The channel's gap, which the barrier for electrons subtracts, is unchecked, as are the density, the permittivity and the bonds.", "properties": {}}, "caveats": ["The potential feels no long-range field, and it sets where the ions near the interface end up, and so the interface's dipole. Melting eight pairs again in r²SCAN moved their mean barriers by up to 0.7 eV, and the standard errors leave that out.", "A stack has a gap if r²SCAN gives it over 0.3 eV at its one k-point. The others are averaged in, and the mean is unsound if they are the majority.", "By our own rule, a cell is partly crystallised if its cations' strongest Bragg peak is over half a perfect crystal's. Glassy ones have 0.15 to 0.4 of it, and some lie between.", "The hybrid's gaps of these glasses can miss those of real films by about 2 eV either way. Silica's is 9.9 eV against a measured 8.9 (Afanas'ev and Stesmans, 2000)."], "against_photoemission": "This very pair wasn't compared. In the check's Sc₂O₃ on Si, the insulator's conduction edge over the channel's valence edge is 0.33 eV below one group's measured value, and the barrier for holes is 0.51 eV above what follows from that group's gap of the insulator. This design may miss by another amount.", "this_stack": {"electron_barrier_ev": 1.826, "hole_barrier_ev": 3.036, "r2scan_gap_at_one_k_point_ev": 1.187}, "mean_of_all_stacks": {"electron_barrier_ev": 1.84, "hole_barrier_ev": 3.022, "percent_with_a_gap": 90.0}, "partly_crystallised": false, "strongest_bragg_peak_of_the_cations": 0.215, "mean_atom_of_the_channel_faces": {"bonds_to_insulator_anions": 2.125, "bonds_to_insulator_cations": 0.062, "bonds_along_the_face": 0.0, "share_with_under_four_bonds": 0.0}, "largest_force_left_ev_angstrom": 0.139, "quench_ps": 13.8, "structure_from_learned_potential": {"lattice_angstrom": [[10.99, 0.0, 0.0], [0.0, 10.99, 0.0], [0.0, 0.0, 30.064]], "sites_fractional": [["Si", 0.0112, 0.9977, 0.4671], ["Si", 0.2401, 0.227, 0.4598], ["Si", 0.0325, 0.5174, 0.4568], ["Si", 0.2436, 0.7281, 0.4664], ["Si", 0.5238, 0.0191, 0.4544], ["Si", 0.7345, 0.2175, 0.456], ["Si", 0.512, 0.5168, 0.4562], ["Si", 0.7856, 0.7679, 0.4657], ["Ge", 0.1322, 0.3691, 0.4131], ["Si", 0.3827, 0.1297, 0.4116], ["Ge", 0.1312, 0.8706, 0.419], ["Si", 0.3743, 0.6285, 0.4132], ["Ge", 0.6248, 0.3692, 0.4144], ["Si", 0.8865, 0.1165, 0.4151], ["Ge", 0.6372, 0.8679, 0.4161], ["Si", 0.8846, 0.6294, 0.4158], ["Si", 0.9992, 0.2487, 0.3673], ["Ge", 0.2523, 0.9987, 0.3681], ["Si", 0.0039, 0.7528, 0.3679], ["Ge", 0.2528, 0.5016, 0.3659], ["Si", 0.5009, 0.2526, 0.3651], ["Ge", 0.7548, 0.9991, 0.3668], ["Si", 0.5021, 0.7515, 0.3678], ["Ge", 0.7546, 0.5019, 0.3686], ["Si", 0.1236, 0.1264, 0.3199], ["Si", 0.3764, 0.3736, 0.3199], ["Si", 0.1236, 0.6264, 0.3199], ["Si", 0.3764, 0.8736, 0.3199], ["Si", 0.6236, 0.1264, 0.3199], ["Si", 0.8764, 0.3736, 0.3199], ["Si", 0.6236, 0.6264, 0.3199], ["Si", 0.8764, 0.8736, 0.3199], ["Si", 0.9986, 0.0014, 0.2752], ["Si", 0.2514, 0.2486, 0.2752], ["Si", 0.9986, 0.5014, 0.2752], ["Si", 0.2514, 0.7486, 0.2752], ["Si", 0.4986, 0.0014, 0.2752], ["Si", 0.7514, 0.2486, 0.2752], ["Si", 0.4986, 0.5014, 0.2752], ["Si", 0.7514, 0.7486, 0.2752], ["Ge", 0.1236, 0.3736, 0.2295], ["Si", 0.3764, 0.1264, 0.2295], ["Ge", 0.1236, 0.8736, 0.2295], ["Si", 0.3764, 0.6264, 0.2295], ["Ge", 0.6236, 0.3736, 0.2295], ["Si", 0.8764, 0.1264, 0.2295], ["Ge", 0.6236, 0.8736, 0.2295], ["Si", 0.8764, 0.6264, 0.2295], ["Si", 0.9986, 0.2486, 0.1828], ["Ge", 0.2514, 0.0014, 0.1828], ["Si", 0.9986, 0.7486, 0.1828], ["Ge", 0.2514, 0.5014, 0.1828], ["Si", 0.4986, 0.2486, 0.1828], ["Ge", 0.7514, 0.0014, 0.1828], ["Si", 0.4986, 0.7486, 0.1828], ["Ge", 0.7514, 0.5014, 0.1828], ["Si", 0.1236, 0.1264, 0.1371], ["Si", 0.3764, 0.3736, 0.1371], ["Si", 0.1236, 0.6264, 0.1371], ["Si", 0.3764, 0.8736, 0.1371], ["Si", 0.6236, 0.1264, 0.1371], ["Si", 0.8764, 0.3736, 0.1371], ["Si", 0.6236, 0.6264, 0.1371], ["Si", 0.8764, 0.8736, 0.1371], ["Si", 0.99, 0.0056, 0.0935], ["Si", 0.2537, 0.2542, 0.0914], ["Si", 0.9973, 0.5012, 0.0915], ["Si", 0.2542, 0.748, 0.0932], ["Si", 0.5012, 0.0023, 0.0902], ["Si", 0.7491, 0.2551, 0.0914], ["Si", 0.5016, 0.4962, 0.0921], ["Si", 0.7522, 0.7523, 0.0892], ["Ge", 0.122, 0.3749, 0.0452], ["Si", 0.3865, 0.1398, 0.0454], ["Ge", 0.1135, 0.87, 0.0535], ["Si", 0.3795, 0.6245, 0.0471], ["Ge", 0.6068, 0.3583, 0.0438], ["Si", 0.8773, 0.1354, 0.045], ["Ge", 0.6257, 0.8802, 0.0406], ["Si", 0.881, 0.6265, 0.0437], ["Si", 0.0198, 0.2346, 0.9981], ["Ge", 0.2231, 0.0221, 0.0133], ["Si", 0.0186, 0.7438, 0.0003], ["Ge", 0.2291, 0.5263, 0.9988], ["Si", 0.487, 0.2045, 0.9777], ["Ge", 0.7421, 0.0348, 0.9915], ["Si", 0.5165, 0.725, 0.0002], ["Ge", 0.729, 0.5112, 0.0008], ["O", 0.4885, 0.4954, 0.6036], ["Sc", 0.3695, 0.0775, 0.731], ["O", 0.7617, 0.989, 0.556], ["Sc", 0.0816, 0.1785, 0.8244], ["O", 0.7249, 0.1428, 0.7215], ["O", 0.7373, 0.4882, 0.5532], ["O", 0.1423, 0.6132, 0.4781], ["Sc", 0.423, 0.8074, 0.7131], ["Sc", 0.6633, 0.901, 0.603], ["Sc", 0.7951, 0.225, 0.823], ["O", 0.126, 0.6534, 0.9781], ["Sc", 0.2264, 0.6397, 0.7894], ["O", 0.6511, 0.5157, 0.7236], ["Sc", 0.8173, 0.187, 0.6592], ["O", 0.2063, 0.1606, 0.7198], ["Sc", 0.744, 0.8504, 0.8118], ["Sc", 0.8477, 0.621, 0.5847], ["Sc", 0.5968, 0.4195, 0.9079], ["Sc", 0.34, 0.4622, 0.6498], ["O", 0.4548, 0.9613, 0.4962], ["O", 0.7593, 0.8986, 0.744], ["Sc", 0.9166, 0.6605, 0.8514], ["O", 0.2095, 0.2217, 0.8782], ["O", 0.6948, 0.3313, 0.6674], ["Sc", 0.9845, 0.4254, 0.8038], ["Sc", 0.9577, 0.7318, 0.7575], ["Sc", 0.6068, 0.6123, 0.5331], ["O", 0.5017, 0.9498, 0.7517], ["O", 0.4422, 0.3743, 0.8696], ["O", 0.9551, 0.8306, 0.9649], ["Sc", 0.2822, 0.333, 0.7391], ["O", 0.2899, 0.7688, 0.5154], ["O", 0.0544, 0.0225, 0.876], ["O", 0.9226, 0.2125, 0.7761], ["Sc", 0.47, 0.5437, 0.7399], ["O", 0.2574, 0.4835, 0.9423], ["O", 0.253, 0.9443, 0.963], ["O", 0.2886, 0.0356, 0.5755], ["O", 0.7899, 0.677, 0.7952], ["O", 0.5158, 0.0948, 0.8458], ["O", 0.6125, 0.6225, 0.468], ["Sc", 0.8389, 0.8282, 0.6771], ["Sc", 0.9013, 0.3984, 0.9048], ["Sc", 0.5144, 0.2667, 0.823], ["O", 0.8833, 0.4436, 0.7508], ["O", 0.9623, 0.117, 0.6946], ["Sc", 0.893, 0.3473, 0.5493], ["Sc", 0.0962, 0.3688, 0.6227], ["O", 0.2793, 0.2692, 0.5109], ["Sc", 0.557, 0.6548, 0.6374], ["O", 0.83, 0.4784, 0.8436], ["O", 0.0456, 0.2507, 0.5728], ["O", 0.0633, 0.7726, 0.8816], ["O", 0.4528, 0.765, 0.9538], ["O", 0.9804, 0.8846, 0.713], ["Sc", 0.8997, 0.8708, 0.5461], ["O", 0.0415, 0.5995, 0.8006], ["O", 0.3033, 0.4959, 0.7646], ["O", 0.5829, 0.8221, 0.6697], ["O", 0.0253, 0.9982, 0.5237], ["O", 0.776, 0.2472, 0.5914], ["Sc", 0.8116, 0.4894, 0.6901], ["Sc", 0.3966, 0.8986, 0.5508], ["Sc", 0.1184, 0.8961, 0.8272], ["O", 0.2989, 0.9245, 0.6964], ["Sc", 0.3252, 0.3258, 0.9129], ["O", 0.9917, 0.4626, 0.5051], ["O", 0.8094, 0.0261, 0.9372], ["O", 0.5453, 0.751, 0.5775], ["O", 0.4303, 0.2319, 0.7649], ["O", 0.6636, 0.3067, 0.7857], ["O", 0.469, 0.4833, 0.5079], ["O", 0.6343, 0.6446, 0.9825], ["O", 0.5309, 0.016, 0.5841], ["O", 0.1436, 0.7936, 0.7678], ["Sc", 0.9264, 0.9031, 0.9051], ["O", 0.2275, 0.4939, 0.5878], ["O", 0.4056, 0.7109, 0.7707], ["Sc", 0.1563, 0.1297, 0.5439], ["O", 0.4836, 0.3431, 0.957], ["O", 0.5291, 0.2615, 0.574], ["O", 0.308, 0.942, 0.8758], ["O", 0.2809, 0.9933, 0.7876], ["O", 0.8919, 0.8769, 0.4757], ["Sc", 0.103, 0.5767, 0.5487], ["O", 0.5674, 0.5927, 0.8912], ["Sc", 0.4199, 0.1398, 0.6149], ["O", 0.8822, 0.6637, 0.6989], ["Sc", 0.6621, 0.081, 0.8915], ["O", 0.7556, 0.4608, 0.9445], ["O", 0.0513, 0.0281, 0.785], ["O", 0.8204, 0.7935, 0.6096], ["Sc", 0.6306, 0.9942, 0.7048], ["O", 0.7192, 0.5646, 0.6335], ["O", 0.7523, 0.9981, 0.6523], ["Sc", 0.162, 0.6313, 0.9041], ["O", 0.2848, 0.6425, 0.8529], ["O", 0.4372, 0.3895, 0.6997], ["O", 0.9994, 0.7152, 0.5591], ["O", 0.9651, 0.3057, 0.957], ["O", 0.621, 0.1409, 0.9704], ["O", 0.7653, 0.7309, 0.5199], ["Sc", 0.6686, 0.1422, 0.5493], ["O", 0.494, 0.1246, 0.6799], ["Sc", 0.5903, 0.2801, 0.7198], ["Sc", 0.0325, 0.2676, 0.7199], ["Sc", 0.1435, 0.9618, 0.7304], ["O", 0.3121, 0.2902, 0.6128], ["O", 0.1842, 0.3971, 0.6827], ["O", 0.5878, 0.9335, 0.919], ["Sc", 0.4322, 0.9501, 0.8198], ["O", 0.018, 0.5329, 0.8925], ["O", 0.955, 0.2811, 0.8556], ["O", 0.9345, 0.8384, 0.8152], ["O", 0.543, 0.5141, 0.8017], ["O", 0.5625, 0.8055, 0.8418], ["Sc", 0.4111, 0.9332, 0.9296], ["O", 0.9751, 0.4868, 0.5913], ["O", 0.7871, 0.2532, 0.5049], ["Sc", 0.1956, 0.0686, 0.9119], ["O", 0.7966, 0.7796, 0.8845], ["O", 0.1282, 0.3222, 0.7823], ["O", 0.9436, 0.3412, 0.6659], ["Sc", 0.6284, 0.7559, 0.9082], ["O", 0.679, 0.2697, 0.8781], ["O", 0.7694, 0.0424, 0.8372], ["O", 0.1226, 0.1323, 0.9807], ["O", 0.3905, 0.1403, 0.941], ["O", 0.4131, 0.6337, 0.6794], ["Sc", 0.6499, 0.391, 0.6059], ["Sc", 0.3805, 0.378, 0.5571], ["Sc", 0.8863, 0.0419, 0.7483], ["O", 0.6255, 0.1201, 0.4762], ["Sc", 0.7212, 0.5041, 0.7865], ["Sc", 0.4689, 0.6407, 0.8373], ["O", 0.1377, 0.122, 0.4734]]}, "structure_after_r2scan": {"lattice_angstrom": [[10.99, 0.0, 0.0], [0.0, 10.99, 0.0], [0.0, 0.0, 30.064]], "sites_fractional": [["Si", 0.0042, 0.9947, 0.4653], ["Si", 0.2323, 0.223, 0.4578], ["Si", 0.0264, 0.5156, 0.4556], ["Si", 0.2382, 0.7237, 0.4643], ["Si", 0.5181, 0.0172, 0.4522], ["Si", 0.7284, 0.2163, 0.4542], ["Si", 0.5073, 0.5133, 0.4543], ["Si", 0.7806, 0.7673, 0.4627], ["Ge", 0.127, 0.3681, 0.4123], ["Si", 0.3779, 0.1285, 0.4106], ["Ge", 0.1271, 0.8684, 0.4186], ["Si", 0.3703, 0.6249, 0.4123], ["Ge", 0.6209, 0.3673, 0.4131], ["Si", 0.882, 0.1167, 0.4146], ["Ge", 0.6319, 0.8666, 0.4147], ["Si", 0.881, 0.6278, 0.4147], ["Si", 0.9963, 0.2464, 0.3664], ["Ge", 0.2491, 0.9964, 0.3673], ["Si", 0.0018, 0.7509, 0.3672], ["Ge", 0.2498, 0.4998, 0.3649], ["Si", 0.4981, 0.2502, 0.3642], ["Ge", 0.7527, 0.9984, 0.366], ["Si", 0.4994, 0.7487, 0.3669], ["Ge", 0.7522, 0.5007, 0.3677], ["Si", 0.1236, 0.1264, 0.3199], ["Si", 0.3764, 0.3736, 0.3199], ["Si", 0.1236, 0.6264, 0.3199], ["Si", 0.3764, 0.8736, 0.3199], ["Si", 0.6236, 0.1264, 0.3199], ["Si", 0.8764, 0.3736, 0.3199], ["Si", 0.6236, 0.6264, 0.3199], ["Si", 0.8764, 0.8736, 0.3199], ["Si", 0.9986, 0.0014, 0.2752], ["Si", 0.2514, 0.2486, 0.2752], ["Si", 0.9986, 0.5014, 0.2752], ["Si", 0.2514, 0.7486, 0.2752], ["Si", 0.4986, 0.0014, 0.2752], ["Si", 0.7514, 0.2486, 0.2752], ["Si", 0.4986, 0.5014, 0.2752], ["Si", 0.7514, 0.7486, 0.2752], ["Ge", 0.1236, 0.3736, 0.2295], ["Si", 0.3764, 0.1264, 0.2295], ["Ge", 0.1236, 0.8736, 0.2295], ["Si", 0.3764, 0.6264, 0.2295], ["Ge", 0.6236, 0.3736, 0.2295], ["Si", 0.8764, 0.1264, 0.2295], ["Ge", 0.6236, 0.8736, 0.2295], ["Si", 0.8764, 0.6264, 0.2295], ["Si", 0.9986, 0.2486, 0.1828], ["Ge", 0.2514, 0.0014, 0.1828], ["Si", 0.9986, 0.7486, 0.1828], ["Ge", 0.2514, 0.5014, 0.1828], ["Si", 0.4986, 0.2486, 0.1828], ["Ge", 0.7514, 0.0014, 0.1828], ["Si", 0.4986, 0.7486, 0.1828], ["Ge", 0.7514, 0.5014, 0.1828], ["Si", 0.1236, 0.1264, 0.1371], ["Si", 0.3764, 0.3736, 0.1371], ["Si", 0.1236, 0.6264, 0.1371], ["Si", 0.3764, 0.8736, 0.1371], ["Si", 0.6236, 0.1264, 0.1371], ["Si", 0.8764, 0.3736, 0.1371], ["Si", 0.6236, 0.6264, 0.1371], ["Si", 0.8764, 0.8736, 0.1371], ["Si", 0.9886, 0.0048, 0.0933], ["Si", 0.2525, 0.2547, 0.0911], ["Si", 0.9962, 0.5008, 0.0914], ["Si", 0.2522, 0.7488, 0.093], ["Si", 0.5, 0.0023, 0.0902], ["Si", 0.7475, 0.2561, 0.0912], ["Si", 0.5004, 0.4959, 0.0918], ["Si", 0.7511, 0.7516, 0.0892], ["Ge", 0.1185, 0.3728, 0.0445], ["Si", 0.3801, 0.1347, 0.0449], ["Ge", 0.1084, 0.8664, 0.0529], ["Si", 0.3751, 0.6223, 0.0467], ["Ge", 0.6037, 0.357, 0.0429], ["Si", 0.8728, 0.1338, 0.0445], ["Ge", 0.6218, 0.877, 0.0404], ["Si", 0.876, 0.6227, 0.0433], ["Si", 0.0154, 0.2313, 0.9975], ["Ge", 0.2165, 0.0168, 0.0125], ["Si", 0.0134, 0.739, 0.0004], ["Ge", 0.2251, 0.5233, 0.998], ["Si", 0.4778, 0.1987, 0.978], ["Ge", 0.7348, 0.0318, 0.9918], ["Si", 0.5119, 0.7224, 0.0001], ["Ge", 0.7232, 0.5099, 0.0001], ["O", 0.4743, 0.4912, 0.6021], ["Sc", 0.3524, 0.07, 0.7314], ["O", 0.7507, 0.9862, 0.5544], ["Sc", 0.0718, 0.1703, 0.8244], ["O", 0.7086, 0.1398, 0.7197], ["O", 0.7281, 0.4893, 0.5523], ["O", 0.1355, 0.6109, 0.4769], ["Sc", 0.4089, 0.8012, 0.7129], ["Sc", 0.6511, 0.8986, 0.6014], ["Sc", 0.7825, 0.2175, 0.8232], ["O", 0.1206, 0.6496, 0.9774], ["Sc", 0.2118, 0.6326, 0.7883], ["O", 0.6341, 0.4897, 0.7235], ["Sc", 0.8015, 0.1792, 0.6577], ["O", 0.1896, 0.1523, 0.718], ["Sc", 0.728, 0.8422, 0.811], ["Sc", 0.8369, 0.6173, 0.5861], ["Sc", 0.5853, 0.4128, 0.9084], ["Sc", 0.3258, 0.4588, 0.6481], ["O", 0.45, 0.9607, 0.4945], ["O", 0.7393, 0.8946, 0.7429], ["Sc", 0.9036, 0.6528, 0.8502], ["O", 0.2013, 0.212, 0.8765], ["O", 0.6784, 0.3228, 0.6645], ["Sc", 0.9711, 0.4166, 0.8028], ["Sc", 0.9434, 0.7205, 0.7556], ["Sc", 0.6005, 0.6141, 0.5305], ["O", 0.4847, 0.943, 0.7508], ["O", 0.4317, 0.3666, 0.8698], ["O", 0.9507, 0.8215, 0.9632], ["Sc", 0.2666, 0.3258, 0.7367], ["O", 0.2852, 0.7673, 0.5129], ["O", 0.0446, 0.0141, 0.8741], ["O", 0.9057, 0.2055, 0.7748], ["Sc", 0.4534, 0.536, 0.739], ["O", 0.2477, 0.4784, 0.941], ["O", 0.2413, 0.9375, 0.962], ["O", 0.2795, 0.033, 0.5734], ["O", 0.7748, 0.6689, 0.7934], ["O", 0.5058, 0.0883, 0.8444], ["O", 0.6069, 0.6201, 0.4656], ["Sc", 0.8141, 0.8206, 0.6776], ["Sc", 0.8914, 0.3916, 0.9047], ["Sc", 0.4997, 0.2594, 0.8224], ["O", 0.8687, 0.4369, 0.7499], ["O", 0.9462, 0.1067, 0.6939], ["Sc", 0.882, 0.3448, 0.5479], ["Sc", 0.0826, 0.3632, 0.6213], ["O", 0.2694, 0.2647, 0.5092], ["Sc", 0.5428, 0.651, 0.6353], ["O", 0.8182, 0.4702, 0.8424], ["O", 0.0342, 0.2474, 0.5706], ["O", 0.0491, 0.7652, 0.8784], ["O", 0.4462, 0.7618, 0.9538], ["O", 0.9602, 0.8749, 0.7115], ["Sc", 0.8875, 0.8669, 0.5442], ["O", 0.027, 0.591, 0.7989], ["O", 0.2862, 0.4893, 0.7621], ["O", 0.5729, 0.8163, 0.6686], ["O", 0.0165, 0.9947, 0.5216], ["O", 0.7636, 0.2442, 0.5894], ["Sc", 0.7965, 0.4782, 0.6895], ["Sc", 0.3886, 0.8968, 0.5486], ["Sc", 0.1009, 0.8881, 0.8245], ["O", 0.2829, 0.9162, 0.6961], ["Sc", 0.3146, 0.3173, 0.9131], ["O", 0.9835, 0.4602, 0.5037], ["O", 0.7987, 0.0173, 0.9369], ["O", 0.5348, 0.7491, 0.5757], ["O", 0.4152, 0.2274, 0.7636], ["O", 0.6502, 0.2985, 0.7861], ["O", 0.4638, 0.48, 0.5059], ["O", 0.6289, 0.643, 0.9805], ["O", 0.5203, 0.0147, 0.5822], ["O", 0.1281, 0.7857, 0.7651], ["Sc", 0.9159, 0.8954, 0.9049], ["O", 0.2143, 0.4905, 0.5869], ["O", 0.3904, 0.7018, 0.7695], ["Sc", 0.1468, 0.1268, 0.542], ["O", 0.4727, 0.3368, 0.9567], ["O", 0.5164, 0.2585, 0.5722], ["O", 0.3022, 0.9359, 0.8766], ["O", 0.2649, 0.9853, 0.7879], ["O", 0.8856, 0.8763, 0.4732], ["Sc", 0.0905, 0.5728, 0.5478], ["O", 0.5558, 0.5858, 0.89], ["Sc", 0.4069, 0.1368, 0.6134], ["O", 0.8606, 0.6549, 0.6977], ["Sc", 0.6513, 0.0754, 0.8915], ["O", 0.7461, 0.4558, 0.9436], ["O", 0.0364, 0.0222, 0.7828], ["O", 0.806, 0.7899, 0.6087], ["Sc", 0.6117, 0.993, 0.7035], ["O", 0.7041, 0.5589, 0.6331], ["O", 0.7351, 0.9955, 0.6509], ["Sc", 0.1494, 0.6266, 0.9041], ["O", 0.2697, 0.6363, 0.8517], ["O", 0.4204, 0.3826, 0.6976], ["O", 0.9854, 0.7108, 0.5579], ["O", 0.9609, 0.2993, 0.9554], ["O", 0.6101, 0.1309, 0.9688], ["O", 0.7554, 0.7332, 0.5166], ["Sc", 0.6569, 0.1393, 0.5474], ["O", 0.4748, 0.1167, 0.6788], ["Sc", 0.5781, 0.2814, 0.7196], ["Sc", 0.0163, 0.2572, 0.7192], ["Sc", 0.1238, 0.9543, 0.7275], ["O", 0.2984, 0.2859, 0.6102], ["O", 0.1706, 0.3912, 0.6805], ["O", 0.5775, 0.9259, 0.9155], ["Sc", 0.4185, 0.9433, 0.8207], ["O", 0.0052, 0.5282, 0.8917], ["O", 0.9447, 0.2748, 0.8545], ["O", 0.9199, 0.8308, 0.8115], ["O", 0.527, 0.5083, 0.8005], ["O", 0.5491, 0.7972, 0.8398], ["Sc", 0.4036, 0.9311, 0.9309], ["O", 0.9636, 0.4828, 0.5906], ["O", 0.7771, 0.2536, 0.5034], ["Sc", 0.1859, 0.0599, 0.9114], ["O", 0.7849, 0.7736, 0.8825], ["O", 0.1137, 0.3127, 0.7806], ["O", 0.9284, 0.3329, 0.6649], ["Sc", 0.6176, 0.7485, 0.9081], ["O", 0.6686, 0.2638, 0.878], ["O", 0.7573, 0.0347, 0.8361], ["O", 0.1181, 0.1293, 0.9798], ["O", 0.3824, 0.1347, 0.94], ["O", 0.4013, 0.6281, 0.6781], ["Sc", 0.6363, 0.3874, 0.6038], ["Sc", 0.3699, 0.3753, 0.5554], ["Sc", 0.8689, 0.0345, 0.7484], ["O", 0.6199, 0.1181, 0.4735], ["Sc", 0.7064, 0.4951, 0.7868], ["Sc", 0.4543, 0.634, 0.8373], ["O", 0.1297, 0.1176, 0.471]]}, "definitions": "The barrier for holes is the channel's valence edge less the insulator's, and that for electrons is the insulator's conduction edge less the channel's. By our own rule, the glass's valence edge passes over one filled level for every 20 anions, which in oxides usually puts it 0.2 to 0.7 eV under the highest, and with nitrogen can put it further. Its conduction edge passes over up to as many empty levels that are spread over fewer than ten atoms.", "run_times": ["r²SCAN and HSE06 on the channel's crystal in our DFT code (8 atoms): 120 s on 16 vCPUs (Intel Xeon).", "melt, quench and vibrations of the glass with PET-MAD, 6 runs (105 atoms): 959 to 2,937 s each on 4 vCPUs (AMD EPYC, Intel Xeon).", "r²SCAN relaxation of the glass in our DFT code, 6 runs (105 atoms): 75 to 466 s each on 16 vCPUs (AMD EPYC, Intel Xeon).", "levels of the glass in our DFT code, once with HSE06 and twice with dielectric-dependent PBE0, 6 runs (105 atoms): 253 to 497 s each on 16 vCPUs (AMD EPYC).", "melt and quench of the insulator on the channel with PET-MAD, 10 runs (224 atoms): 526 to 924 s each on 16 vCPUs (Intel Xeon).", "r²SCAN relaxation of the stack in our DFT code, 10 runs (224 atoms): 149 to 356 s each on 16 vCPUs (AMD EPYC)."]}